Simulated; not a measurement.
{"material": "amorphous Al₈₃Zr₁₇ oxide", "family": "amorphous high-κ oxides", "design": {"base": "Al", "second": "Zr", "second_percent": 17, "third": null, "third_percent": 0, "fourth": null, "fourth_percent": 0, "nitrogen": 0}, "nominal_atomic_percent": {"Al": 32.11, "O": 61.32, "Zr": 6.58}, "method": "One cell of this glass, which learned potentials quenched from the melt and DFT then relaxed. One cell's values scatter about the glass's. Springs kept the hot anions from pairing. So fast a quench leaves more disorder than a real glass has, and the composition may really crystallise or unmix. VASP then calculated the cells in r²SCAN+rVV10 at one k-point, without spin. A cell counts as relaxed if no force is over 0.15 eV/Å. A learned potential proposes how the ions follow a strain or a field, and directions in which it slides are pinned. That can leave one cell's modulus a fifth too high. The moduli are Voigt's averages, an upper bound. Neighbours are counted within 1.32 times the cation's usual distance to its three nearest anions, and their means are over the cations. The mean bond length averages each kind of bond's median. The formation energy is from the elements' crystals and molecules, whose runs had their own cutoff and k-meshes, with no correction. The electrons' responses are plain r²SCAN's. The spectrum is of independent electrons on a finer mesh, with the empty bands raised by HSE06's shift. Tauc's line is fitted where α is 30,000 to 200,000 per cm, and no gap is given where it ends well below the cells' lowest transitions. The index is at 633 nm, from ε∞ in a finite field, with that spectrum's dispersion.", "check_against_measurements": {"summary": "Against measurements on dense films and bulk glasses of oxides and oxynitrides, this method's mean error, and its root-mean-square error in a change, were: density 1% low and 5% (45 cases); Young's modulus 18% low and 21% (29 cases); index 1% high and 3% (34 cases); dielectric constant κ 3% low and 37% (76 cases); Tauc gap 13% low and 23% (31 cases, and 1 with no value). Over amorphous materials of all sorts, they were 1% high and 2% for 50 bond lengths, and 1% high and 13% for 53 coordination numbers. No formation energy or thermal conductivity was compared.", "properties": {"density": {"bar": "met", "least_change_taken_as_resolved": "12%"}, "Young's modulus": {"bar": "missed, with an error in a change of 21% (23% among films), against a bar of 11% and 64% for predicting no change", "least_change_taken_as_resolved": "26%"}, "refractive index": {"bar": "missed, with an error in a change of 4.1% among films, against a bar of 3.5% and 19% for predicting no change", "least_change_taken_as_resolved": "7%"}, "dielectric constant κ": {"bar": "missed, with an error in a change of 37% (45% among films), against a bar of 15% and 90% for predicting no change", "least_change_taken_as_resolved": "57%"}, "Tauc gap": {"bar": "missed, with an error in a change of 23%, against a bar of 9% and 39% for predicting no change", "least_change_taken_as_resolved": "26%"}, "mean bond length": {"bar": "missed, with an error in a change of 2.7% among films, against a bar of 2% and 22% for predicting no change", "least_change_taken_as_resolved": "4%"}, "mean coordination number": {"bar": "missed, with an error in a change of 13% (15% among films), against a bar of 10% and 69% for predicting no change", "least_change_taken_as_resolved": "17%"}}}, "atoms_in_the_cell": {"Al": 32, "O": 62, "Zr": 7}, "density_g_per_cm3": 3.806, "youngs_modulus_gpa": 179.256, "mean_coordination": 4.974, "mean_bond_length_angstrom": 1.883, "formation_energy_ev_per_atom": -3.313, "static_dielectric_constant": 10.748, "refractive_index": 1.811, "tauc_gap_ev": 5.454, "bulk_modulus_gpa": 141.865, "shear_modulus_gpa": 69.511, "electronic_dielectric_constant": 3.213, "hse06_gap_between_levels_at_gamma_ev": 5.496, "failures": [], "structure_from_the_learned_potential": {"cubic_cell_side_angstrom": 10.291, "positions_angstrom": {"Al": [[5.053, 7.694, 1.474], [6.206, 7.889, 8.813], [4.723, 0.29, 8.556], [8.353, 6.246, 0.035], [3.207, 6.911, 5.12], [0.825, 2.367, 5.94], [0.462, 5.18, 5.155], [2.123, 1.715, 9.221], [9.602, 6.568, 2.964], [7.46, 4.016, 8.45], [7.627, 1.753, 2.226], [9.075, 3.945, 2.45], [6.206, 4.12, 0.698], [1.54, 9.317, 10.019], [9.464, 1.361, 7.717], [2.83, 3.658, 4.484], [0.677, 4.523, 10.28], [9.136, 8.825, 8.969], [3.903, 2.008, 6.499], [5.807, 5.675, 3.474], [2.127, 7.136, 1.238], [6.369, 0.019, 6.267], [9.829, 6.165, 7.606], [6.022, 2.81, 4.324], [1.84, 4.281, 7.584], [3.613, 4.861, 1.48], [7.341, 1.369, 9.518], [3.762, 9.96, 4.424], [4.725, 3.659, 8.711], [9.795, 0.273, 0.938], [9.066, 8.127, 5.705], [8.429, 1.071, 4.658]], "O": [[9.776, 5.636, 9.477], [0.43, 9.25, 5.412], [10.133, 6.642, 5.78], [8.428, 0.147, 8.541], [7.624, 3.451, 1.55], [6.259, 2.848, 9.623], [7.095, 5.168, 9.835], [4.505, 4.465, 10.273], [3.535, 4.805, 7.927], [1.34, 2.586, 4.232], [3.001, 7.755, 6.74], [5.314, 4.632, 2.2], [2.017, 5.382, 0.708], [2.097, 9.015, 1.494], [8.491, 2.577, 8.546], [8.222, 5.244, 7.336], [3.088, 0.471, 5.889], [2.487, 3.097, 6.331], [6.391, 7.082, 2.547], [8.244, 1.039, 0.728], [1.363, 5.964, 7.846], [6.654, 4.479, 4.496], [3.097, 1.85, 0.687], [8.995, 7.807, 7.522], [5.901, 9.317, 7.833], [4.387, 2.85, 4.932], [5.339, 1.174, 7.117], [7.742, 7.813, 9.722], [4.938, 7.675, 10.02], [2.241, 5.386, 4.872], [2.187, 7.637, 9.81], [0.598, 9.177, 8.418], [2.905, 3.722, 2.682], [8.733, 2.432, 3.453], [0.309, 4.027, 6.473], [8.778, 5.815, 1.665], [9.929, 8.935, 0.346], [2.798, 8.459, 4.265], [9.765, 4.987, 3.744], [6.864, 1.606, 5.26], [7.974, 9.675, 5.583], [5.408, 9.564, 4.908], [5.971, 4.003, 7.428], [0.91, 0.873, 0.034], [9.18, 8.142, 3.637], [7.41, 7.235, 5.216], [7.806, 0.148, 3.138], [4.815, 6.283, 4.825], [0.199, 3.443, 1.396], [3.703, 2.194, 8.401], [5.231, 9.275, 2.244], [3.708, 6.67, 1.961], [0.247, 0.474, 2.558], [0.934, 7.071, 2.585], [5.856, 1.925, 2.653], [1.003, 1.327, 7.578], [5.684, 0.481, 10.052], [9.535, 1.54, 5.944], [2.972, 10.135, 8.896], [1.379, 3.408, 9.101], [3.168, 0.689, 3.101], [5.475, 6.711, 7.705]], "Zr": [[6.508, 5.713, 6.288], [3.37, 6.707, 8.48], [6.936, 8.743, 3.748], [1.76, 9.484, 6.881], [0.969, 8.992, 3.298], [4.61, 0.798, 1.553], [1.651, 2.093, 2.192]]}}, "structure_relaxed_by_dft": {"cubic_cell_side_angstrom": 10.285, "positions_angstrom": {"Al": [[5.052, 7.693, 1.477], [6.194, 7.886, 8.808], [4.718, 0.293, 8.55], [8.345, 6.25, 0.04], [3.208, 6.91, 5.126], [0.826, 2.357, 5.934], [0.464, 5.175, 5.151], [2.119, 1.715, 9.222], [9.593, 6.57, 2.964], [7.458, 4.017, 8.449], [7.622, 1.755, 2.222], [9.067, 3.951, 2.444], [6.197, 4.122, 0.698], [1.542, 9.312, 10.012], [9.459, 1.36, 7.715], [2.831, 3.655, 4.48], [0.675, 4.524, 10.271], [9.128, 8.819, 8.963], [3.904, 2.01, 6.493], [5.806, 5.669, 3.47], [2.128, 7.14, 1.236], [6.372, 0.018, 6.267], [9.826, 6.158, 7.601], [6.025, 2.806, 4.321], [1.838, 4.271, 7.574], [3.608, 4.861, 1.479], [7.335, 1.369, 9.51], [3.766, 9.95, 4.426], [4.723, 3.648, 8.705], [9.781, 0.267, 0.942], [9.065, 8.121, 5.705], [8.43, 1.069, 4.651]], "O": [[9.765, 5.63, 9.476], [0.431, 9.238, 5.423], [10.128, 6.635, 5.776], [8.417, 0.147, 8.535], [7.612, 3.455, 1.552], [6.255, 2.853, 9.616], [7.089, 5.172, 9.829], [4.495, 4.475, 10.257], [3.535, 4.786, 7.906], [1.341, 2.577, 4.225], [2.997, 7.745, 6.746], [5.306, 4.628, 2.197], [2.018, 5.384, 0.702], [2.107, 9.017, 1.49], [8.485, 2.578, 8.539], [8.225, 5.237, 7.332], [3.084, 0.472, 5.887], [2.484, 3.09, 6.32], [6.391, 7.074, 2.545], [8.243, 1.051, 0.725], [1.361, 5.953, 7.847], [6.654, 4.473, 4.489], [3.085, 1.853, 0.68], [8.987, 7.8, 7.521], [5.893, 9.309, 7.823], [4.389, 2.854, 4.927], [5.338, 1.176, 7.111], [7.73, 7.813, 9.719], [4.93, 7.68, 10.018], [2.244, 5.384, 4.872], [2.18, 7.633, 9.799], [0.592, 9.177, 8.42], [2.901, 3.72, 2.676], [8.732, 2.436, 3.45], [0.311, 4.021, 6.466], [8.769, 5.811, 1.668], [9.913, 8.922, 0.351], [2.804, 8.45, 4.261], [9.77, 4.985, 3.737], [6.862, 1.6, 5.255], [7.971, 9.666, 5.576], [5.408, 9.556, 4.91], [5.972, 4.0, 7.42], [0.901, 0.866, 0.034], [9.18, 8.146, 3.64], [7.413, 7.226, 5.211], [7.806, 0.152, 3.132], [4.815, 6.277, 4.822], [0.196, 3.447, 1.388], [3.7, 2.186, 8.394], [5.232, 9.273, 2.246], [3.707, 6.668, 1.961], [0.245, 0.469, 2.56], [0.93, 7.08, 2.576], [5.852, 1.923, 2.656], [1.004, 1.331, 7.577], [5.681, 0.489, 10.045], [9.532, 1.531, 5.941], [2.968, 10.131, 8.894], [1.384, 3.408, 9.099], [3.172, 0.69, 3.106], [5.469, 6.698, 7.707]], "Zr": [[6.508, 5.702, 6.282], [3.372, 6.679, 8.484], [6.941, 8.737, 3.743], [1.765, 9.476, 6.889], [0.968, 8.993, 3.304], [4.598, 0.798, 1.553], [1.641, 2.098, 2.19]]}}, "run_times": ["melt and quench on the learned potential PET-MAD-S 1.6 (with VASP's single points, to correct its pressure), 6 runs (98 to 101 atoms): 3,572 to 6,512 s each on 4 vCPUs (AMD EPYC, Intel Xeon).", "r²SCAN+rVV10 relaxation in VASP, 6 runs (98 to 101 atoms): 153 to 414 s each on 16 vCPUs (AMD EPYC, Intel Xeon).", "r²SCAN response to a field in VASP, 4 runs (98 to 101 atoms): 501 to 1,371 s each on 16 vCPUs (AMD EPYC, Intel Xeon).", "r²SCAN+rVV10 force constants in VASP, 4 runs (98 to 101 atoms): 334 to 509 s each on 16 vCPUs (AMD EPYC, Intel Xeon).", "r²SCAN+rVV10 elastic constants in VASP, 5 runs (98 to 101 atoms): 514 to 1,135 s each on 16 vCPUs (AMD EPYC, Intel Xeon).", "HSE06 levels in VASP, 4 runs (98 to 101 atoms): 97 to 163 s each on 16 vCPUs (AMD EPYC, Intel Xeon).", "r²SCAN optical spectrum in VASP, 4 runs (98 to 101 atoms): 306 to 366 s each on 16 vCPUs (AMD EPYC, Intel Xeon).", "r²SCAN+rVV10 elastic constants in VASP, with no result: 842 s on 16 vCPUs (AMD EPYC)."]}